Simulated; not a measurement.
{"formula": "Sc5ZrSb6", "space_group": "C2/m", "property": "orbital make-up of the electronic states", "method": {"name": "r²SCAN+rVV10, with Löwdin's projections of the states", "program": "our DFT code", "known_error": "In our tests on 61 crystals, our DFT code and VASP agreed within 0.05 eV on a centre and 1 point on a share nine times in ten, but another choice of orbitals often changes a share by 10 to 60% of itself, and typically moves a centre by 0.1 eV, or by 0.3 for an early metal's d and 0.7 for a metal's p."}, "notes": ["Our DFT code projects the states on free atoms' orbitals, made orthogonal by Löwdin's method, and our own script averages over energy, so counts and shares are approximate.", "A shell's centre is the mean energy of the middle 80% of its filled states, over all its element's atoms, and its marks are the means around their 10% and 90% points. Its count includes its share of the bonds, so a formally empty shell has one too.", "Energies are from the Fermi level, and states are counted down to −17 eV. A shell may have gaps between its marks, so its centre is a mean and needn't be a level. Weight in a distant band can pull a mark far out, and the centre too.", "Densities of states are of both spins, and are converged to about 5%, except beside narrow peaks and in dips. Those at the Fermi level are averaged over about 0.1 eV, so beside a steep edge they take in its tail.", "The rest of the states lies in shells that aren't named, such as most elements' outer s, or in no orbital, as between the atoms. Most metals' empty p shells aren't projected on, so their neighbours' counts and shares take in part of that weight.", "The d shell of Sc is wide enough to take in part of the neighbours' states, so its weight in the filled states and at the Fermi level can be too high.", "These states are calculated without spin–orbit coupling, which would split Sb 5p."], "values": {"filled_shells": {"Sc 3d": {"electrons_per_atom": 1.8, "centre_eV": -2.47, "lower_mark_eV": null, "upper_mark_eV": -0.9}, "Zr 4d": {"electrons_per_atom": 3.0, "centre_eV": -2.81, "lower_mark_eV": null, "upper_mark_eV": -0.9}, "Sb 5s": {"electrons_per_atom": 1.6, "centre_eV": -9.72, "lower_mark_eV": -10.5, "upper_mark_eV": -8.4}, "Sb 5p": {"electrons_per_atom": 4.0, "centre_eV": -2.91, "lower_mark_eV": -4.5, "upper_mark_eV": -1.5}}, "states_at_the_fermi_level_per_eV_per_atom": 0.25, "mean_states_per_eV_per_atom_in_ranges_from_the_fermi_level": {"−1.5 to 0 eV": 0.23, "−0.3 to 0 eV": 0.2, "0 to 0.3 eV": 0.32, "0 to 1.5 eV": 0.78}, "shares_at_the_fermi_level_percent": {"Sc 3d": 54, "Zr 4d": 23, "Sb 5p": 17, "the rest": 6}, "states_at_the_fermi_level_per_eV_per_atom_of_its_element": {"Sc 3d": 0.32, "Zr 4d": 0.69, "Sb 5s": 0.002, "Sb 5p": 0.085}}, "structure": {"cell": {"a": 7.159, "b": 12.407, "c": 7.16, "beta": 109.43}, "sites": [["Sc", "2a", 0, 0, 0], ["Sc", "4g", 0, 0.3336, 0], ["Sc", "4h", 0, 0.1666, 0.5], ["Zr", "2d", 0, 0.5, 0.5], ["Sb", "4i", 0.2498, 0, 0.7502], ["Sb", "8j", 0.2496, 0.1669, 0.2496]], "relaxed_in": "r²SCAN+rVV10", "starting_structure": "a calculated one from the Alexandria database"}, "ground_state": {"method": "r²SCAN+rVV10", "program": "our DFT code", "energy_above_hull_meV_per_atom": 9, "magnetic_order": "none"}, "notes_on_the_results": {"notes": ["Part of Sc 3d lies far down, among the s bands, which pull its lower mark down to −6.5 eV, so that isn't given as a value.", "Part of Zr 4d lies far down, among the s bands, which pull its lower mark down to −6.8 eV, so that isn't given as a value.", "Within 1.5 eV of the Fermi level the density of states, per eV and atom and averaged over about 0.1 eV, is highest (1.68) at the upper end of that range. Within 1.5 eV of the Fermi level it is lowest (0.14) at −0.70 eV."]}, "run_times": {"this_property": ["Our DFT code, r²SCAN+rVV10 single point with density of states (12 atoms, 6×6×6 k-mesh, 1,210-point k-mesh for the density of states): 65 s on 16 vCPUs (AMD EPYC)."]}}